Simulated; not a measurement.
{"formula": "C7H6BNO3", "space_group": "P2_1/c", "property": "refractive index and optical absorption", "method": {"name": "r²SCAN+rVV10 by independent particles, moved to HSE06's gap, without excitons, local fields, phonons or spin–orbit coupling", "program": "dft", "known_error": "In our tests on three crystals of molecules or rare-gas atoms the refractive index was 6 to 9% too high, partly because their relaxed cells are denser than the measured ones."}, "notes": ["Local fields, which are strong in a molecule or a molecular ion, would lower the index most along its bonds, and can halve the birefringence, though they hardly changed a carbonate's.", "The onsets rest on HSE06's gap, which is too narrow in such crystals, and leave out excitons, which lower a real edge and so take back much of that error, or reverse it. In our two tests, that gap lay 0.3 and 0.4 eV above the measured edge of absorption.", "Coordinates of k are in the reciprocal axes of the conventional cell.", "The remaining notes are on the crystal's structure and ground state.", "In a crystal of molecules, the gap in r²SCAN+rVV10 was typically 35 to 45% narrower than by G₀W₀ in our tests."], "structure": {"cell": {"a": 8.817, "b": 6.277, "c": 12.893, "beta": 109.52}, "sites": [["C", "4e", 0.0713, 0.0873, 0.3881], ["C", "4e", 0.1231, 0.0392, 0.2997], ["C", "4e", 0.1236, 0.2283, 0.949], ["C", "4e", 0.2231, 0.1784, 0.2696], ["C", "4e", 0.2265, 0.0872, 0.9213], ["C", "4e", 0.273, 0.1345, 0.8297], ["C", "4e", 0.3707, 0.5195, 0.2946], ["H", "4e", -0.0114, 0.5194, 0.9084], ["H", "4e", 0.0845, 0.6069, 0.7537], ["H", "4e", 0.083, 0.1901, 0.0174], ["H", "4e", 0.2629, 0.1417, 0.2007], ["H", "4e", 0.3232, 0.7017, 0.1193], ["H", "4e", 0.4933, 0.6943, 0.8344], ["B", "4e", 0.2963, 0.6147, 0.488], ["O", "4e", 0.2667, 0.6706, 0.5801], ["O", "4e", 0.3997, 0.7419, 0.4536], ["O", "4e", 0.4013, 0.5016, 0.2062], ["N", "4e", 0.4271, 0.6903, 0.3572]], "relaxed_in": "r²SCAN+rVV10", "starting_structure": "a measured one from the Crystallography Open Database"}, "values": {"refractive_index_at_long_wavelengths": 1.79, "electronic_permittivity": 3.2, "refractive_index_at_589_nm": 1.84, "refractive_index_at_589_nm_by_polarisation": {"at 39° from a": 1.63, "along b": 1.9, "at 20° from c": 1.97}, "birefringence_at_long_wavelengths": 0.312, "birefringence_at_589_nm": 0.337, "abbe_number": 21, "onset_of_direct_absorption_at_1_per_μm_eV": 4.47, "onset_above_band_gap_eV": 0.02, "onset_of_direct_absorption_at_10_per_μm_eV": 4.5, "direct_absorption_at_589_nm_per_μm": 0, "efficiency_of_an_ideal_solar_cell_0.5_μm_thick_by_direct_absorption_percent": 0.0}, "ground_state": {"method": "r²SCAN+rVV10", "program": "dft", "energy_above_hull_meV_per_atom": 315, "magnetic_order": "none"}, "notes_on_the_results": {"notes": ["Every transition is moved up by 0.97 eV, which makes the least direct gap 4.47 eV, as in HSE06. The band gap in HSE06 is 4.45 eV, and without phonons nothing is absorbed between the two.", "The transition across r²SCAN+rVV10's least direct gap, at a point near k = (0, 0.31, 0), is weak: its Kane energy 2|p|²/m is 0.19 eV, as a mean over polarisations. The first transition at that point whose mean Kane energy is 1 eV or more lies 0.76 eV higher. But absorption is strong just above that gap, so the transition across the least direct gap doesn't describe the edge.", "Some polarisation reaches 1 per μm at 4.47 eV, and at 4.72 eV all of them do, a spread of 0.25 eV. The first polarisation lies at 46° from a and the last at 24° from c, 88° apart.", "Up to 11 eV, the mean ε₂, smoothed by 0.1 eV, has 5 peaks, of which the lowest in energy and the most prominent are 2.0 at 4.7 eV, 6.5 at 5.5 eV, 1.3 at 7.5 eV and 2.1 at 8.0 eV."]}, "run_times": {"this_property": ["HSE06 single point with band energies (72 atoms, 12 k-points, bands at 7 k-points): 53 s on 32 vCPUs (Intel Xeon).", "r²SCAN+rVV10 single point with independent-particle optics (72 atoms, 36 k-points, 18-point k-mesh for the optics, 287 bands, k·p interpolation between the k-points): 31 s on 16 vCPUs (AMD EPYC).", "r²SCAN+rVV10 single point with independent-particle optics (72 atoms, 36 k-points, 1 k-point for the optics, 107 empty bands): 52 s on 16 vCPUs (Intel Xeon).", "Together these used 50 vCPU-minutes."]}}